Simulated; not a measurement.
{"formula": "LaCu5Si3", "space_group": "Cmcm", "property": "plasma frequency and Fermi velocity", "method": {"name": "r²SCAN", "program": "The DFT code and BoltzTraP2 26.3.1", "known_error": "In our tests on 28 metals, its plasma frequencies missed the measured ones by 13% in the median and were mostly too high, most of all in the magnets Fe and FeSn, at 1.7 and 2.6 times the measured."}, "notes": ["BoltzTraP2 interpolated the bands from 949 irreducible k-points. The sums over the Fermi surface are at 300 K, without spin–orbit coupling. The plasma frequency is Drude's, unscreened. All electrons are taken to have one mean free path λ, which isn't calculated. Correlations that make electrons heavier are left out."], "structure": {"cell": {"a": 3.847, "b": 11.991, "c": 11.832}, "sites": [["La", "4c", 0, 0.1672, 0.25], ["Cu", "4a", 0, 0, 0], ["Cu", "8f", 0, 0.1936, 0.5619], ["Cu", "8f", 0, 0.4462, 0.1487], ["Si", "4c", 0, 0.8826, 0.25], ["Si", "8f", 0, 0.3856, 0.5424]], "relaxed_in": "r²SCAN", "starting_structure": "a calculated one from the Alexandria database"}, "values": {"plasma_frequency_eV": 3.72, "rms_fermi_velocity_1e5_m_per_s": 4.58, "resistivity_times_mean_free_path_1e-16_ohm_m2": 17.9, "lowest_plasma_frequency_eV": 2.89, "highest_plasma_frequency_eV": 4.79, "resistivity_times_mean_free_path_along_best_axis_1e-16_ohm_m2": 12.3, "resistivity_times_mean_free_path_along_worst_axis_1e-16_ohm_m2": 27.3}, "ground_state": {"method": "r²SCAN", "program": "dft", "energy_above_hull_meV_per_atom": 50, "magnetic_order": "none"}, "notes_on_the_results": {"notes": ["The plasma frequency is 4.79 eV along a, 3.20 along c and 2.89 along b, with a root mean square of 3.72. On their own k-mesh, these sums have 0.38 states per eV and atom at the Fermi level.", "The resistivity times λ is 12.3 × 10⁻¹⁶ Ω m² along a, 20.0 along c and 27.3 along b, with a harmonic mean of 17.9."]}, "run_times": {"this_property": ["r²SCAN single point with band energies, 8 runs (18 atoms, 180 k-points): from 15 s (bands at 66 k-points) to 47 s (bands at 320 k-points) on 16 vCPUs, summing to 4.4 min.", "BoltzTraP2, band interpolation and Boltzmann transport, 4 runs (18 atoms, 8 bands): from 3 s (66 irreducible k-points) to 7 s (949 irreducible k-points) on 4 vCPUs (AMD EPYC), summing to 17 s.", "Together these used 71 vCPU-minutes."]}}